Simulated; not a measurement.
{"formula": "SrCoSn2", "space_group": "Cmcm", "property": "electric field gradients and quadrupole couplings", "method": {"name": "r²SCAN", "program": "dft", "known_error": "In our tests on 74 crystals, none a known magnet or with a U, 83 quadrupole couplings lay typically 10% from the measured ones, but small ones can be far off, and in four salts with nearly degenerate d orbitals Fe's Mössbauer splittings were mostly 1.6 to 3 times too large."}, "notes": ["The gradients are for atoms at rest. Vzz is the tensor's principal value of largest size. A coupling is the size of eQVzz/h, for the isotope's tabulated quadrupole moment Q (Stone, IAEA, INDC(NDS)-0833, 2021). A site's number counts its element's sites in the structure's order.", "Spin–orbit coupling is left out, which can move the gradients at and beside Sn. In our tests it moved some heavy elements' by next to nothing, and Bi's in Bi₂Se₃ by over half.", "The gradients are those of the magnetic state, whose order, uneven filling of the orbitals or slight distortion can give a site a gradient or an asymmetry that the structure's symmetry forbids. Where it makes a site's atoms differ, the largest is given. An NQR line leaves out the hyperfine field of that order, which would split it.", "The remaining notes are on the crystal's structure and ground state.", "r²SCAN puts the magnetic metals Cr, Fe and Co too low in energy beside many of their compounds, so one that has been made can seem unstable, most of all where that element is among its competing phases."], "caution": "Some of these results are doubtful; see the notes after them.", "structure": {"cell": {"a": 4.65, "b": 19.057, "c": 4.545}, "sites": [["Sr", "4c", 0, 0.1093, 0.25], ["Co", "4c", 0, 0.3198, 0.25], ["Sn", "4c", 0, 0.4547, 0.25], ["Sn", "4c", 0, 0.7503, 0.25]], "relaxed_in": "r²SCAN", "starting_structure": "a calculated one from the Alexandria database"}, "values": {"sites": {"Sr": {"Vzz_1e21_V_per_m2": 1.87, "asymmetry": 0.67, "isotope": "87Sr", "quadrupole_coupling_size_MHz": 13.8, "highest_NQR_line_MHz": 2.21}, "Co": {"Vzz_1e21_V_per_m2": 3.51, "asymmetry": 0.25, "Vzz_axis": "along b (towards a neighbouring Sn)", "isotope": "59Co", "quadrupole_coupling_size_MHz": 35.7, "highest_NQR_line_MHz": 7.6}, "Sn1": {"Vzz_1e21_V_per_m2": -9.33, "asymmetry": 0.94}, "Sn2": {"Vzz_1e21_V_per_m2": -18.0, "asymmetry": 0.15}}}, "ground_state": {"method": "r²SCAN", "program": "dft", "energy_above_hull_meV_per_atom": 120, "magnetic_order": "antiferromagnetic"}, "notes_on_the_results": {"notes": ["By Löwdin's projections, Co's d orbitals hold 7.86 electrons, and dxy + dx²−y² − (dxz + dyz)/2 − dz² is +0.20, with z along the axis of Vzz. These counts move charge from anions to cations, so they compare only between sites with like neighbours, and to about 0.03 electron. A positive imbalance makes Vzz more positive, but uneven p orbitals, which aren't counted, often outweigh it.", "At Sr, Sn1 and Sn2, a coarser mesh of k-points may change the gradient by up to a quarter, or by 0.04 × 10²¹ V/m² where it is small.", "Where the asymmetry is near 1, Vzz's sign and axis say little.", "The remaining notes are on the crystal's structure and ground state.", "Only some starts reach its moments, and DFT often gives such a metal moments that the real one lacks, so this one's may not be real."]}, "run_times": {"this_property": ["r²SCAN single point with electric field gradients, 2 runs (16 atoms, spin-polarised): 79 s (240 k-points) and 2.6 min (540 k-points) on 16 vCPUs (AMD EPYC).", "r²SCAN single point (16 atoms, 240 k-points, spin-polarised): 86 s on 16 vCPUs (AMD EPYC).", "Together these used 85 vCPU-minutes."]}}